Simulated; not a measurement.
{"formula": "SrZnAsCl", "space_group": "R-3m", "property": "refractive index and optical absorption", "method": {"name": "r²SCAN+rVV10 by independent particles, moved to HSE06's gap, without excitons, local fields, phonons or spin–orbit coupling", "program": "dft", "known_error": "In our tests on 54 crystals with direct gaps over 1.2 eV, it missed the refractive index measured below the gap by 3% on average, while Abbe numbers were about a quarter too high, and absorption near the edge was often only half the measured."}, "notes": ["Local fields would lower the index and the absorption most for light polarised perpendicular to its layers. In our tests on four layered semiconductors, that index less the one within the layers was 0.2 to 0.6 too high, so a large birefringence may be half the real one, and a small one many times too small or of the wrong sign.", "The onsets share the error of HSE06's gap. In our tests on 150 semiconductors to which it gave 1 to 4 eV, HSE06 missed the measured gap by 0.3 eV on average, and was up to about 1 eV too narrow in ionic ones."], "caution": "Some of these results are doubtful; see the notes after them.", "values": {"refractive_index_at_long_wavelengths": 2.55, "electronic_permittivity": 6.53, "refractive_index_at_589_nm": 2.99, "refractive_index_at_589_nm_by_polarisation": {"across c": 3.18, "along c": 2.59}, "birefringence_at_long_wavelengths": 0.205, "birefringence_at_589_nm": 0.585, "abbe_number": null, "onset_of_direct_absorption_at_1_per_μm_eV": 2.14, "onset_above_band_gap_eV": 0.77, "onset_of_direct_absorption_at_10_per_μm_eV": 2.55, "direct_absorption_at_589_nm_per_μm": 0.47, "efficiency_of_an_ideal_solar_cell_0.5_μm_thick_by_direct_absorption_percent": 12.8}, "structure": {"cell": {"a": 4.254, "c": 38.349}, "sites": [["Sr", "6c", 0, 0, 0.094], ["Zn", "6c", 0, 0, 0.3092], ["As", "6c", 0, 0, 0.3762], ["Cl", "6c", 0, 0, 0.2013]], "relaxed_in": "r²SCAN+rVV10", "starting_structure": "a calculated one from the Alexandria database"}, "ground_state": {"method": "r²SCAN+rVV10", "program": "dft", "energy_above_hull_meV_per_atom": 50, "magnetic_order": "none"}, "notes_on_the_results": {"notes": ["Every transition is moved up by 0.46 eV, which makes the least direct gap 1.37 eV, as in HSE06. That is also its band gap.", "The transition across r²SCAN+rVV10's least direct gap, at Γ, is forbidden or nearly so: its Kane energy 2|p|²/m is under 0.01 eV. The first transition at that point whose mean Kane energy is 1 eV or more lies 0.80 eV higher.", "Direct absorption that is under 1 per μm, but can still matter in a thick piece, begins at the least direct gap of 1.37 eV.", "Some polarisation reaches 1 per μm at 2.13 eV, and at 3.09 eV all of them do, a spread of 0.96 eV. By axis, it is first reached at 2.13 eV across c and 3.09 eV along c.", "Up to 8 eV, the mean ε₂, smoothed by 0.1 eV, has peaks of 15 at 4.2 eV and 9.7 at 6.2 eV.", "Light of 589 nm lies above the direct gap, so the index there is the real part of a complex one, which we haven't tested and which can change fast with the wavelength. The mean index rises by 0.2203 from 656 to 486 nm, for an Abbe number of 9.1, which doesn't count, since the crystal absorbs at or near those wavelengths.", "Sunlight (AM1.5G) offers 34.1 mA/cm² above the band gap of 1.37 eV, of which a film 500 nm thick on a mirror, with no reflection at its front, absorbs 13.3. With only the radiative loss of a perfect absorber with that gap, a film's efficiency would be 12.8%.", "Spin–orbit coupling, which is left out, narrows the band gap by 0.08 eV, and may move the onsets by as much.", "The remaining notes are on the crystal's structure and ground state.", "At its size, the gap in r²SCAN+rVV10 is typically 20 to 40% too narrow, by our tests, and can be under half the real one."]}, "run_times": {"this_property": ["HSE06 single point with band energies (8 atoms, 100 k-points, bands at 1 k-point): 29 s on 16 vCPUs (Intel Xeon).", "r²SCAN+rVV10 single point with independent-particle optics (8 atoms, 169 k-points, 91 bands, k·p interpolation between the k-points): 59 s on 4 vCPUs (Intel Xeon).", "r²SCAN+rVV10 single point with independent-particle optics (8 atoms, 169 k-points, 1 k-point for the optics, 23 empty bands): 31 s on 4 vCPUs (Intel Xeon).", "Together these used 14 vCPU-minutes."]}}